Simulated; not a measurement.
{"formula": "Bi12GeO20", "space_group": "I23", "property": "relaxed structure and ground state", "method": {"name": "PBE+D3", "program": "dft", "in_general": "The crystal is relaxed with density functional theory in a plane-wave PAW code, using PBE+D3, with spin. That is PBE, a GGA functional, with the D3(BJ) correction for dispersion forces. DFT starts from a learned potential's guess (PET-MAD or PET-OMat) where that lies near the starting structure, and from the starting structure too where the guess goes far. A few collinear magnetic orders are tried wherever a moment survives, and the relaxation keeps the starting symmetry unless such an order lowers it. All this is at 0 K, for perfectly ordered crystals, without zero-point energy, spin–orbit coupling or a Hubbard U.", "caveats": ["Spin–orbit coupling, which is left out, may narrow this gap. In our tests on 266 insulators with bismuth, pooled over methods from PBE and r²SCAN to hybrids and G₀W₀, it took 0.45 eV off the gap in the median, and up to 1.7."]}, "values": {"volume_Å3_per_atom": 15.97, "density_g_per_cm3": 9.14, "formation_energy_eV_per_atom": -1.327, "band_gap_eV": 2.42, "least_direct_gap_eV": 2.76, "magnetic_order": "none"}, "structure": {"cell": {"a": 10.178}, "sites": [["Bi", "24f", 0.0149, 0.1754, 0.6808], ["Ge", "2a", 0, 0, 0], ["O", "8c", 0.1015, 0.1015, 0.1015], ["O", "8c", 0.3048, 0.3048, 0.3048], ["O", "24f", 0.0121, 0.367, 0.2468]], "relaxed_in": "PBE+D3", "starting_structure": "a measured one from the Crystallography Open Database", "before_relaxation": {"space_group": "I23", "cell": {"a": 10.145}, "sites": [["Bi", "24f", 0.0157, 0.1759, 0.6816], ["Ge", "2a", 0, 0, 0], ["O", "8c", 0.0977, 0.0977, 0.0977], ["O", "8c", 0.3019, 0.3019, 0.3019], ["O", "24f", 0.0145, 0.3655, 0.2477]]}}, "measured": ["Measured at an unlisted temperature: a = 10.145 Å (Abrahams et al., Journal of Chemical Physics 47, 4034, 1967; COD 1534137). The relaxed volume is 1.0% larger. In the measured cell, the relaxed fractional coordinates put every atom within 0.07 Å of its measured place."], "notes_on_the_results": {"notes": ["Relaxed Bi₁₂GeO₂₀: space group I23, 33 atoms in the primitive cell, 15.97 Å³ per atom, 9.14 g/cm³", "Neighbours: Bi has 5 O (3 at 2.10 to 2.24 and 2 at 2.60 to 2.62 Å) [1 more O at 3.07 Å]. Ge has 4 O at 1.79 Å [GeO₄ tetrahedron]. O1 has 1 Ge at 1.79 Å and 3 Bi at 2.62 Å. O2 has 3 Bi at 2.24 Å. O3 has 3 Bi (1 at 2.10, 1 at 2.24 and 1 at 2.60 Å, the nearest two 118° apart). The shortest Bi–Bi distance is 3.58 Å and Bi–Ge 3.71 Å.", "Formation energy: −1.327 eV per atom, from rhombohedral Bi (space group R-3m), Ge (space group Fd-3m) and O₂ molecules.", "Magnetism: no moments survive from a start with parallel spins.", "Band gap (PBE+D3): 2.42 eV, indirect, from Γ to H. The least direct gap is 2.76 eV, at a point near k = (0.6, 0, 0). Spin–orbit coupling, which is left out, may narrow this gap. In our tests on 266 insulators with bismuth, pooled over methods from PBE and r²SCAN to hybrids and G₀W₀, it took 0.45 eV off the gap in the median, and up to 1.7. Here k is in the reciprocal axes of the conventional cell."]}, "run_times": {"this_calculation": ["PBE+D3 single point (33 atoms, 3×3×3 k-mesh, spin-polarised): 30 s on 4 vCPUs (AMD EPYC).", "PBE+D3 relaxation (33 atoms, 3×3×3 k-mesh, 9 steps): 84 s on 4 vCPUs (AMD EPYC).", "PBE+D3 relaxation (33 atoms, 5×5×5 k-mesh, 2 steps): 17 s on 16 vCPUs (AMD EPYC).", "PBE+D3 single point with band energies, 2 runs (33 atoms, 3×3×3 k-mesh): 18 s (bands at 25 k-points) and 26 s (bands at 37 k-points) on 16 vCPUs (AMD EPYC).", "s-dftd3, D3 dispersion energies at several volumes (33 atoms): 1 s on 4 vCPUs (AMD EPYC).", "Together these used 24 vCPU-minutes."]}}